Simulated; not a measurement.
{"formula": "FeIr3", "space_group": "P4/mmm", "property": "electric field gradients and quadrupole couplings", "method": {"name": "r²SCAN", "program": "dft", "known_error": "These runs use the DFT code's usual PAW data, as the ground state did."}, "notes": ["The gradients are for atoms at rest. Vzz is the tensor's principal value of largest size. A coupling is the size of eQVzz/h, for the isotope's tabulated quadrupole moment Q (Stone, IAEA, INDC(NDS)-0833, 2021). A site's number counts its element's sites in the structure's order.", "Spin–orbit coupling is left out, which can move the gradients at and beside Ir. In our tests it moved some heavy elements' by next to nothing, and Bi's in Bi₂Se₃ by over half.", "The gradients are those of the magnetic state, whose order, uneven filling of the orbitals or slight distortion can give a site a gradient or an asymmetry that the structure's symmetry forbids. Where it makes a site's atoms differ, the largest is given. An NQR line leaves out the hyperfine field of that order, which would split it.", "The remaining notes are on the crystal's structure and ground state.", "r²SCAN puts the magnetic metals Cr, Fe and Co too low in energy beside many of their compounds, so one that has been made can seem unstable, most of all where that element is among its competing phases.", "r²SCAN can give a metal moments that are too large, or that the real one lacks, and can choose the wrong order."], "caution": "Some of these results are doubtful; see the notes after them.", "values": {"sites": {"Fe": {"Vzz_1e21_V_per_m2": -1.49, "asymmetry": 0.0}, "Ir1": {"Vzz_1e21_V_per_m2": -2.19, "asymmetry": 0.0, "Vzz_axis": "along c", "isotope": "191Ir", "quadrupole_coupling_size_MHz": 43.1, "highest_NQR_line_MHz": 21.6}, "Ir2": {"Vzz_1e21_V_per_m2": 4.21, "asymmetry": 0.0, "Vzz_axis": "along c", "isotope": "191Ir", "quadrupole_coupling_size_MHz": 83.1, "highest_NQR_line_MHz": 41.5}}}, "structure": {"cell": {"a": 2.722, "c": 7.407}, "sites": [["Fe", "1a", 0, 0, 0], ["Ir", "1b", 0, 0, 0.5], ["Ir", "2h", 0.5, 0.5, 0.2412]], "relaxed_in": "r²SCAN", "starting_structure": "a calculated one from the Alexandria database"}, "ground_state": {"method": "r²SCAN", "program": "dft", "energy_above_hull_meV_per_atom": 51, "magnetic_order": "antiferromagnetic"}, "notes_on_the_results": {"notes": ["At Ir1, a coarser mesh of k-points changes the gradient by 9%.", "By Löwdin's projections in the DFT code, Ir1's d orbitals hold 7.86 electrons, and dxy + dx²−y² − (dxz + dyz)/2 − dz² is −0.03, with z along the axis of Vzz; Ir2's d orbitals hold 7.96 electrons, and dxy + dx²−y² − (dxz + dyz)/2 − dz² is −0.05, with z along the axis of Vzz. These counts move charge from anions to cations, so they compare only between sites with like neighbours, and to about 0.03 electron. A positive imbalance makes Vzz more positive, but uneven p orbitals, which aren't counted, often outweigh it.", "The gradient at Ir1 and Ir2 is less sure than the known error says.", "At Fe, a coarser mesh of k-points may change the gradient by up to a quarter, or by 0.04 × 10²¹ V/m² where it is small."]}, "run_times": {"this_property": ["r²SCAN single point with electric field gradients (8 atoms, 3,584 k-points, spin-polarised): 66 s on 16 vCPUs (Intel Xeon).", "r²SCAN single point with electric field gradients on a coarser k-mesh as a check (8 atoms, 1,690 k-points, spin-polarised): 2.3 min on 4 vCPUs (Intel Xeon).", "r²SCAN single point (8 atoms, 810 k-points, spin-polarised): 37 s on 4 vCPUs (Intel Xeon).", "Together these used 29 vCPU-minutes."]}}